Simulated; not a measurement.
{"material": "amorphous Zr₄₅Hf₃₆Mg₁₉ oxide", "nominal_atomic_percent": {"Hf": 12.81, "Mg": 6.76, "O": 64.41, "Zr": 16.01}, "how_its_cells_were_made": "The learned potential PET-MAD-S 1.6 cooled 6 melts of about 100 atoms (starting temperature 4300 to 4500 K) at 95 to 290 K/ps, with its pressure corrected to DFT's, to 45% of their starting temperature, and then to 300 K in a few ps. VASP, in r²SCAN+rVV10 without spin, then relaxed each glass's atoms and volume at 0 K. Springs kept the hot anions from pairing. So fast a quench leaves more disorder than a real glass has, and the composition may really crystallise or unmix.", "cells": 6, "density": {"method": "The volume that VASP's r²SCAN+rVV10 gave after the learned potential's quench.", "known_error": "It was 4% from the measured density (root mean square) in 45 oxide glasses and dense films.", "g_per_cm3": 6.73}, "thermal_conductivity": {"method": "Calculated by the harmonic theory of Allen and Feldman, in r²SCAN+rVV10 without spin, by our plane-wave PAW DFT code. That relaxed each cell's atoms again at its volume, to 0.003 eV/Å, and found its force constants by perturbation theory, at 500 eV and Γ. They were interpolated to 4×4×4 wavevectors, with the long-ranged forces of the Born charges. A mode's diffusivity sums its couplings to the others by the heat flux, and we gave that sum's delta function a Gaussian's standard deviation of 1.1 to 1.2 meV, which is four spacings of the lower half of the modes. The modes have Bose–Einstein statistics, and the structure is frozen at every temperature. Anharmonicity, the long free paths of sound waves, any electrons' heat and a film's interfaces are left out.", "known_error": "It usually reads low, and it failed its check on films. For about 55 bulk oxide glasses at room temperature, it gave a median 0.8 of the measured value, and 0.65 to 1.1 for eight in ten. About a quarter of those were measured as diffusivities, which we multiplied by our own heat capacities. For 19 oxide and nitride films the median was 0.8 too, but that range was 0.5 to 1.6, and it predicted the changes between one laboratory's films no better than assuming none. In–Zn and In–Ga–Zn oxides read 0.45 to 0.75, and no oxide of Hf or Zr could be checked. Other temperatures are nearly unchecked, and the cold values can be much lower still, as Si₃N₄'s was at 100 K.", "numerical_tests": "In tests on three to fourteen oxide cells each, other k-points, a higher cutoff or HSE06 moved the value at 300 K by under 2%. Twice the atoms moved Al₂O₃'s by 2%, and SiO₂'s by −1 ± 8%. VASP's force constants, with our own sum, agreed within 3% in two cells.", "cautions": ["Some of these results are doubtful; see the notes after them."], "at_300_k_w_per_m_k": 0.921, "its_standard_error_over_the_cells": 0.01, "by_cell_at_300_k_w_per_m_k": {"1": 0.862, "2": 0.937, "3": 0.955, "4": 0.945, "5": 0.895, "6": 0.935}, "thermal_diffusivity_at_300_k_mm2_per_s": 0.358, "by_temperature_w_per_m_k": {"100 K": 0.433, "150 K": 0.619, "200 K": 0.756, "250 K": 0.853, "300 K": 0.921, "400 K": 1.01, "500 K": 1.05, "600 K": 1.08}, "notes_on_the_results": {"cautions": ["In cell 5, some interpolated modes away from Γ are imaginary, and are left out."]}}, "minimum_thermal_conductivity": {"method": "Cahill and Pohl's formula, for comparison, with the speeds of sound from Voigt's averages of VASP's r²SCAN+rVV10 elastic constants. For those a learned potential proposed how the ions follow a strain.", "known_error": "For about 75 oxides and nitrides, the value at 300 K was a median 1.0 times the measured one, and 0.7 to 1.6 for eight in ten. Such cells' Young's moduli average about a fifth under the measured ones, so the speeds are probably a tenth low.", "longitudinal_and_transverse_speeds_km_per_s": [5.51, 2.86], "at_300_k_w_per_m_k": 1.0, "at_high_temperature_w_per_m_k": 1.2}, "thermodynamics": {"method": "Our harmonic sums over the same r²SCAN+rVV10 modes of our DFT code, at constant volume.", "known_error": "They weren't checked against measurements. They leave out anharmonicity, expansion, the glass transition and the configurational entropy.", "heat_capacity_j_per_g_k": {"100 K": 0.149, "150 K": 0.232, "200 K": 0.298, "250 K": 0.347, "300 K": 0.382, "400 K": 0.427, "500 K": 0.451, "600 K": 0.466}, "vibrational_entropy_at_300_k_j_per_k_and_mole_of_atoms": 19.1, "zero_point_energy_mev_per_atom": 68.2}, "vibrations": {"method": "Our sums over the same harmonic r²SCAN+rVV10 modes and Allen–Feldman diffusivities of our DFT code, with the cells pooled. A participation ratio is 1 where all atoms share a mode's energy equally.", "known_error": "They weren't checked against measurements. In four cells of various glasses, VASP's wavenumbers agreed within about 5 cm⁻¹ (root mean square). So small a cell describes the lowest band poorly, and overstates a localised mode's participation ratio.", "columns": ["per cent of the modes", "their mean diffusivity in mm²/s", "per cent of the conductivity at 300 K", "their mean participation ratio at Γ", "per cent of the infrared intensity at Γ, by the Born charges of every cell"], "by_wavenumber_per_cm": {"0 to 50": [1.3, 1.088, 5.3, 0.19, 0.2], "50 to 100": [6.3, 0.539, 12.4, 0.21, 0.9], "100 to 150": [8.9, 0.413, 13.2, 0.26, 1.8], "150 to 200": [8.4, 0.38, 11.1, 0.34, 3.7], "200 to 250": [8.5, 0.346, 9.8, 0.39, 6.9], "250 to 300": [8.4, 0.331, 8.8, 0.41, 10.9], "300 to 350": [7.9, 0.321, 7.6, 0.41, 16.0], "350 to 400": [8.0, 0.331, 7.5, 0.39, 14.5], "400 to 450": [7.8, 0.31, 6.4, 0.38, 12.7], "450 to 500": [7.7, 0.305, 5.7, 0.37, 11.0], "500 to 550": [6.8, 0.282, 4.3, 0.34, 8.3], "550 to 600": [5.7, 0.251, 2.9, 0.3, 4.9], "600 to 650": [4.1, 0.217, 1.7, 0.25, 3.2], "650 to 700": [3.3, 0.254, 1.4, 0.28, 1.5], "700 to 750": [3.5, 0.238, 1.2, 0.22, 1.5], "750 to 800": [2.4, 0.165, 0.5, 0.14, 1.0], "800 to 850": [0.7, 0.052, 0.0, 0.04, 0.7], "850 to 900": [0.2, 0.05, 0.0, 0.02, 0.2]}}, "dielectric_response": {"method": "Perturbation theory in r²SCAN+rVV10 by our DFT code, on a shifted 2×2×2 mesh, with the ions' part from the harmonic modes at Γ. One soft mode can dominate that part in a cell, so these are medians over every cell.", "known_error": "These weren't themselves checked against measurements. In 356 oxide cells both constants were a median 2% above those of a method in VASP, whose static constant erred by about 25% against measured oxides. That one was 1.6 to 1.8 times too high for five of nine films with much La or Zr, and only 0.4 to 0.6 of the four highest measured constants, those of Nb₂O₅, SrTa₂O₆, LaLuO₃ and a bismuth borate.", "electronic_dielectric_constant": 4.34, "static_dielectric_constant": 22.9, "mean_born_charges_e": {"Hf": 4.96, "Mg": 2.19, "O": -2.47, "Zr": 5.03}}, "notes_on_the_results": {"remarks": ["1 of the 6 melts showed Bragg peaks at first, and ended amorphous only when cooled again, faster."]}, "run_times": ["r²SCAN+rVV10 relaxation, perturbation theory with a field and Allen–Feldman sums in our DFT code, 6 runs (98 to 101 atoms): 569 to 773 s each on 16 vCPUs (AMD EPYC)."]}